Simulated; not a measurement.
{"series": "Wet etching of Si(SiH₃)(CH₃)(OH)–SiH₃, with 3 further water molecules", "what_changes": "the etchant", "about": "These values are gathered from the members' own records, and the series may have further members that aren't given here. A pair of members is compared in the methods that have both. The methods disagree on it if two put it in opposite orders, each by more than any stated margin, and it's otherwise too close to tell if one is within that margin. Signs are counted likewise. A percentage is null where the mean size is within the margin. Agreement between methods doesn't show that they're right.", "quantities": [{"quantity": "the free-energy barrier at 25 °C, in kJ/mol, as the largest rise from the separate reactants, their complex or an intermediate", "methods_and_checks": ["Each cluster is a free molecule, whose name gives the bond that breaks after a dash, or as atoms 1 and 2 of its SMILES, and one step's rate isn't a film's etch rate. The functionals' values are def2-TZVPD single points by PySCF 2.15.1, in SMD water unless another continuum is named, on B3LYP-D4's structures, which a learned potential proposed, and with B3LYP-D4's vibrations. Any CCSD(T) is Psi4 1.11's DLPNO, with MP2's correction to the basis limit and ωB97M-V's solvation. The separate reactants are the cluster alone, and the etchant with its waters, each at 1 mol/L but for water, which is pure. Every method's barrier is along the path whose top is the lowest found by ωB97M-V, though it may start from a minimum beside that path, and every method's highest free energy is on that same path, which needn't be the lowest by the other methods. These calculations missed their check against measurements. ωB97M-V's barriers are 13 kJ/mol (17%) off on average for molecules in water, and order 49 of 53 clearly different pairs rightly, but its differences are about as far off as the measured ones are large. Against films' etch rates it's 27 kJ/mol (30%) off for Si, Ge and their compounds, and 44 (54%) too low for metals' oxides. It orders only 24 of 35 clear pairs of films rightly, and wrongly makes nitride faster than silica in dilute HF, and Ge slower than Si in H₂O₂.", {"for": ["OH⁻"], "about": "Water's own path also runs in such a bath, so a barrier above water's doesn't mean that this etchant slows the step."}, {"for": ["H₂O₂, as an oxidant", "HO₂⁻, as an oxidant", "peracetic acid, as an oxidant"], "about": "In our oxidations by peroxides, ωB97M-V is on average 14 kJ/mol (about 12% of the barrier) above CCSD(T) at 100 highest saddles whose O–O is over 1.7 Å, by up to 49, but on average level with it at 292 shorter ones. So a barrier with a long O–O is probably too high, and its choice between two mechanisms with unlike O–O lengths is unreliable."}, {"for": ["H₂O₂, as an oxidant", "HO₂⁻, as an oxidant", "peracetic acid, as an oxidant"], "about": "The products' complex is the lowest oxidised form that was found, which may lie further steps beyond the last saddle."}], "members": [{"member": "water", "note": "Direct.", "ωB97M-V": 106.0, "PBE0-D3(BJ)": 105.6, "r²SCAN-D4": 103.5, "LC-ωPBE-D3(BJ)": 119.9, "CCSD(T)": 120.5, "ωB97M-V in C-PCM": 115.8}, {"member": "OH⁻", "note": "Associative. Its record lists a doubt.", "ωB97M-V": 52.8, "PBE0-D3(BJ)": 65.2, "r²SCAN-D4": 64.7, "LC-ωPBE-D3(BJ)": 70.6, "CCSD(T)": 61.1, "ωB97M-V in C-PCM": 52.8}, {"member": "HF", "note": "Associative.", "ωB97M-V": 83.5, "PBE0-D3(BJ)": 89.5, "r²SCAN-D4": 87.3, "LC-ωPBE-D3(BJ)": 103.1, "CCSD(T)": 96.2, "ωB97M-V in C-PCM": 95.6}, {"member": "F⁻", "note": "Associative.", "ωB97M-V": 58.1, "PBE0-D3(BJ)": 68.1, "r²SCAN-D4": 64.9, "LC-ωPBE-D3(BJ)": 83.8, "CCSD(T)": 65.6, "ωB97M-V in C-PCM": 49.1}, {"member": "HF₂⁻", "note": "Associative.", "ωB97M-V": 73.1, "PBE0-D3(BJ)": 77.4, "r²SCAN-D4": 72.8, "LC-ωPBE-D3(BJ)": 96.8, "CCSD(T)": 86.3, "ωB97M-V in C-PCM": 69.4}, {"member": "H₂O₂, as an oxidant", "note": "Oxidation in several steps.", "ωB97M-V": 119.2, "PBE0-D3(BJ)": 106.4, "r²SCAN-D4": 88.9, "LC-ωPBE-D3(BJ)": 142.1, "ωB97M-V in C-PCM": 122.9}, {"member": "HO₂⁻, as an oxidant", "note": "Oxidation in several steps.", "ωB97M-V": 40.1, "PBE0-D3(BJ)": 48.2, "r²SCAN-D4": 44.0, "LC-ωPBE-D3(BJ)": 63.4, "CCSD(T)": 47.1, "ωB97M-V in C-PCM": 37.7}, {"member": "peracetic acid, as an oxidant", "note": "Oxidation in several steps.", "ωB97M-V": 101.0, "PBE0-D3(BJ)": 100.7, "r²SCAN-D4": 92.5, "LC-ωPBE-D3(BJ)": 105.5, "ωB97M-V in C-PCM": 103.7}], "agreement": {"margin": 4.0, "all methods": {"on_each_member's_sign": {"agree": 8, "disagree": 0}, "on_each_pair's_order": {"agree": 23, "disagree": 1, "too_close_to_tell": 4}}, "PBE0-D3(BJ) against ωB97M-V": {"on_each_member's_sign": {"agree": 8, "disagree": 0}, "on_each_pair's_order": {"agree": 26, "disagree": 0, "too_close_to_tell": 2}, "mean_difference": 3.41, "mean_absolute_difference_as_percent_of_the_mean_size": 8.6, "mean_absolute_difference_in_changes_between_members_as_percent_of_their_mean_size": 26.6}, "r²SCAN-D4 against ωB97M-V": {"on_each_member's_sign": {"agree": 8, "disagree": 0}, "on_each_pair's_order": {"agree": 24, "disagree": 1, "too_close_to_tell": 3}, "mean_difference": -1.9, "mean_absolute_difference_as_percent_of_the_mean_size": 10.7, "mean_absolute_difference_in_changes_between_members_as_percent_of_their_mean_size": 41.2}, "LC-ωPBE-D3(BJ) against ωB97M-V": {"on_each_member's_sign": {"agree": 8, "disagree": 0}, "on_each_pair's_order": {"agree": 27, "disagree": 0, "too_close_to_tell": 1}, "mean_difference": 18.9, "mean_absolute_difference_as_percent_of_the_mean_size": 23.9, "mean_absolute_difference_in_changes_between_members_as_percent_of_their_mean_size": 22.7}, "ωB97M-V in C-PCM against ωB97M-V": {"on_each_member's_sign": {"agree": 8, "disagree": 0}, "on_each_pair's_order": {"agree": 27, "disagree": 0, "too_close_to_tell": 1}, "mean_difference": 1.65, "mean_absolute_difference_as_percent_of_the_mean_size": 6.8, "mean_absolute_difference_in_changes_between_members_as_percent_of_their_mean_size": 24.6}, "CCSD(T) against ωB97M-V": {"on_each_member's_sign": {"agree": 6, "disagree": 0}, "on_each_pair's_order": {"agree": 15, "disagree": 0}, "mean_difference": 10.5, "mean_absolute_difference_as_percent_of_the_mean_size": 15.3, "mean_absolute_difference_in_changes_between_members_as_percent_of_their_mean_size": 13.5}}}, {"quantity": "the path's highest free energy above the separate reactants at 25 °C, in kJ/mol", "methods_and_checks": ["Each cluster is a free molecule, whose name gives the bond that breaks after a dash, or as atoms 1 and 2 of its SMILES, and one step's rate isn't a film's etch rate. The functionals' values are def2-TZVPD single points by PySCF 2.15.1, in SMD water unless another continuum is named, on B3LYP-D4's structures, which a learned potential proposed, and with B3LYP-D4's vibrations. Any CCSD(T) is Psi4 1.11's DLPNO, with MP2's correction to the basis limit and ωB97M-V's solvation. The separate reactants are the cluster alone, and the etchant with its waters, each at 1 mol/L but for water, which is pure. Every method's barrier is along the path whose top is the lowest found by ωB97M-V, though it may start from a minimum beside that path, and every method's highest free energy is on that same path, which needn't be the lowest by the other methods. These calculations missed their check against measurements. ωB97M-V's barriers are 13 kJ/mol (17%) off on average for molecules in water, and order 49 of 53 clearly different pairs rightly, but its differences are about as far off as the measured ones are large. Against films' etch rates it's 27 kJ/mol (30%) off for Si, Ge and their compounds, and 44 (54%) too low for metals' oxides. It orders only 24 of 35 clear pairs of films rightly, and wrongly makes nitride faster than silica in dilute HF, and Ge slower than Si in H₂O₂.", {"for": ["OH⁻"], "about": "Water's own path also runs in such a bath, so a barrier above water's doesn't mean that this etchant slows the step."}, {"for": ["H₂O₂, as an oxidant", "HO₂⁻, as an oxidant", "peracetic acid, as an oxidant"], "about": "In our oxidations by peroxides, ωB97M-V is on average 14 kJ/mol (about 12% of the barrier) above CCSD(T) at 100 highest saddles whose O–O is over 1.7 Å, by up to 49, but on average level with it at 292 shorter ones. So a barrier with a long O–O is probably too high, and its choice between two mechanisms with unlike O–O lengths is unreliable."}, {"for": ["H₂O₂, as an oxidant", "HO₂⁻, as an oxidant", "peracetic acid, as an oxidant"], "about": "The products' complex is the lowest oxidised form that was found, which may lie further steps beyond the last saddle."}], "members": [{"member": "water", "ωB97M-V": 106.0, "PBE0-D3(BJ)": 105.6, "r²SCAN-D4": 103.5, "LC-ωPBE-D3(BJ)": 119.9, "CCSD(T)": 120.5, "ωB97M-V in C-PCM": 115.8}, {"member": "OH⁻", "ωB97M-V": 44.3, "PBE0-D3(BJ)": 54.7, "r²SCAN-D4": 51.9, "LC-ωPBE-D3(BJ)": 65.1, "CCSD(T)": 50.0, "ωB97M-V in C-PCM": 41.9}, {"member": "HF", "ωB97M-V": 83.5, "PBE0-D3(BJ)": 89.5, "r²SCAN-D4": 87.3, "LC-ωPBE-D3(BJ)": 103.1, "CCSD(T)": 96.2, "ωB97M-V in C-PCM": 95.6}, {"member": "F⁻", "ωB97M-V": 58.1, "PBE0-D3(BJ)": 68.1, "r²SCAN-D4": 64.9, "LC-ωPBE-D3(BJ)": 83.8, "CCSD(T)": 65.6, "ωB97M-V in C-PCM": 49.1}, {"member": "HF₂⁻", "ωB97M-V": 73.1, "PBE0-D3(BJ)": 77.4, "r²SCAN-D4": 72.8, "LC-ωPBE-D3(BJ)": 96.8, "CCSD(T)": 86.3, "ωB97M-V in C-PCM": 69.4}, {"member": "H₂O₂, as an oxidant", "ωB97M-V": 119.2, "PBE0-D3(BJ)": 106.4, "r²SCAN-D4": 88.9, "LC-ωPBE-D3(BJ)": 142.1, "ωB97M-V in C-PCM": 122.9}, {"member": "HO₂⁻, as an oxidant", "ωB97M-V": 40.1, "PBE0-D3(BJ)": 48.2, "r²SCAN-D4": 42.0, "LC-ωPBE-D3(BJ)": 63.4, "CCSD(T)": 47.1, "ωB97M-V in C-PCM": 36.8}, {"member": "peracetic acid, as an oxidant", "ωB97M-V": 101.0, "PBE0-D3(BJ)": 100.7, "r²SCAN-D4": 92.5, "LC-ωPBE-D3(BJ)": 105.5, "ωB97M-V in C-PCM": 103.7}], "agreement": {"margin": 4.0, "all methods": {"on_each_member's_sign": {"agree": 8, "disagree": 0}, "on_each_pair's_order": {"agree": 23, "disagree": 1, "too_close_to_tell": 4}}, "PBE0-D3(BJ) against ωB97M-V": {"on_each_member's_sign": {"agree": 8, "disagree": 0}, "on_each_pair's_order": {"agree": 27, "disagree": 0, "too_close_to_tell": 1}, "mean_difference": 3.16, "mean_absolute_difference_as_percent_of_the_mean_size": 8.4, "mean_absolute_difference_in_changes_between_members_as_percent_of_their_mean_size": 24.1}, "r²SCAN-D4 against ωB97M-V": {"on_each_member's_sign": {"agree": 8, "disagree": 0}, "on_each_pair's_order": {"agree": 25, "disagree": 1, "too_close_to_tell": 2}, "mean_difference": -2.69, "mean_absolute_difference_as_percent_of_the_mean_size": 9.9, "mean_absolute_difference_in_changes_between_members_as_percent_of_their_mean_size": 36.2}, "LC-ωPBE-D3(BJ) against ωB97M-V": {"on_each_member's_sign": {"agree": 8, "disagree": 0}, "on_each_pair's_order": {"agree": 26, "disagree": 0, "too_close_to_tell": 2}, "mean_difference": 19.3, "mean_absolute_difference_as_percent_of_the_mean_size": 24.7, "mean_absolute_difference_in_changes_between_members_as_percent_of_their_mean_size": 21.0}, "ωB97M-V in C-PCM against ωB97M-V": {"on_each_member's_sign": {"agree": 8, "disagree": 0}, "on_each_pair's_order": {"agree": 28, "disagree": 0}, "mean_difference": 1.24, "mean_absolute_difference_as_percent_of_the_mean_size": 7.5, "mean_absolute_difference_in_changes_between_members_as_percent_of_their_mean_size": 24.1}, "CCSD(T) against ωB97M-V": {"on_each_member's_sign": {"agree": 6, "disagree": 0}, "on_each_pair's_order": {"agree": 14, "disagree": 0, "too_close_to_tell": 1}, "mean_difference": 10.1, "mean_absolute_difference_as_percent_of_the_mean_size": 15.0, "mean_absolute_difference_in_changes_between_members_as_percent_of_their_mean_size": 14.7}}}, {"quantity": "the free energy of the whole reaction with the neutral reagent, between separate molecules with no explicit water at 25 °C, in kJ/mol", "methods_and_checks": ["Each cluster is a free molecule, whose name gives the bond that breaks after a dash, or as atoms 1 and 2 of its SMILES, and one step's rate isn't a film's etch rate. The functionals' values are def2-TZVPD single points by PySCF 2.15.1, in SMD water unless another continuum is named, on B3LYP-D4's structures, which a learned potential proposed, and with B3LYP-D4's vibrations. Any CCSD(T) is Psi4 1.11's DLPNO, with MP2's correction to the basis limit and ωB97M-V's solvation. The separate reactants are the cluster alone, and the etchant with its waters, each at 1 mol/L but for water, which is pure.", "Against eight measured equilibria, ωB97M-V's net reactions are 28 kJ/mol (109%) too favourable for the four in which HF replaces a borate's OH, and 6 (47%) off on average for the rest.", {"for": ["HF"], "about": "Against the NBS tables (Wagman et al., J. Phys. Chem. Ref. Data 11, Suppl. 2, 1982), ωB97M-V in SMD hydrates a lone HF 14 kJ/mol (43%) too weakly, and a water 4 kJ/mol (16%) too strongly, which by itself makes the side with HF too high."}], "members": [{"member": "water", "ωB97M-V": -117.0, "PBE0-D3(BJ)": -94.6, "r²SCAN-D4": -109.6, "LC-ωPBE-D3(BJ)": -102.3, "CCSD(T)": -110.5, "ωB97M-V in C-PCM": -121.1}, {"member": "HF", "ωB97M-V": -154.8, "PBE0-D3(BJ)": -130.3, "r²SCAN-D4": -148.6, "LC-ωPBE-D3(BJ)": -139.0, "CCSD(T)": -148.1, "ωB97M-V in C-PCM": -156.3}, {"member": "H₂O₂, as an oxidant", "ωB97M-V": -534.9, "PBE0-D3(BJ)": -507.0, "r²SCAN-D4": -522.1, "LC-ωPBE-D3(BJ)": -523.4, "CCSD(T)": -543.3, "ωB97M-V in C-PCM": -537.0}, {"member": "peracetic acid, as an oxidant", "ωB97M-V": -538.2, "PBE0-D3(BJ)": -508.0, "r²SCAN-D4": -516.0, "LC-ωPBE-D3(BJ)": -527.8, "CCSD(T)": -543.9, "ωB97M-V in C-PCM": -538.4}], "agreement": {"margin": 4.0, "all methods": {"on_each_member's_sign": {"agree": 4, "disagree": 0}, "on_each_pair's_order": {"agree": 5, "disagree": 1}}, "PBE0-D3(BJ) against ωB97M-V": {"on_each_member's_sign": {"agree": 4, "disagree": 0}, "on_each_pair's_order": {"agree": 5, "disagree": 0, "too_close_to_tell": 1}, "mean_difference": 26.3, "mean_absolute_difference_as_percent_of_the_mean_size": 7.8, "mean_absolute_difference_in_changes_between_members_as_percent_of_their_mean_size": 1.6}, "r²SCAN-D4 against ωB97M-V": {"on_each_member's_sign": {"agree": 4, "disagree": 0}, "on_each_pair's_order": {"agree": 5, "disagree": 0, "too_close_to_tell": 1}, "mean_difference": 12.2, "mean_absolute_difference_as_percent_of_the_mean_size": 3.6, "mean_absolute_difference_in_changes_between_members_as_percent_of_their_mean_size": 3.2}, "LC-ωPBE-D3(BJ) against ωB97M-V": {"on_each_member's_sign": {"agree": 4, "disagree": 0}, "on_each_pair's_order": {"agree": 5, "disagree": 0, "too_close_to_tell": 1}, "mean_difference": 13.1, "mean_absolute_difference_as_percent_of_the_mean_size": 3.9, "mean_absolute_difference_in_changes_between_members_as_percent_of_their_mean_size": 1.2}, "CCSD(T) against ωB97M-V": {"on_each_member's_sign": {"agree": 4, "disagree": 0}, "on_each_pair's_order": {"agree": 5, "disagree": 0, "too_close_to_tell": 1}, "mean_difference": -0.225, "mean_absolute_difference_as_percent_of_the_mean_size": 2.0, "mean_absolute_difference_in_changes_between_members_as_percent_of_their_mean_size": 3.5}, "ωB97M-V in C-PCM against ωB97M-V": {"on_each_member's_sign": {"agree": 4, "disagree": 0}, "on_each_pair's_order": {"agree": 5, "disagree": 0, "too_close_to_tell": 1}, "mean_difference": -1.97, "mean_absolute_difference_as_percent_of_the_mean_size": 0.6, "mean_absolute_difference_in_changes_between_members_as_percent_of_their_mean_size": 0.7}}}]}